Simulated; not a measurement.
{"formula": "PbO", "space_group": "P4/nmm", "property": "relaxed structure and ground state", "method": {"name": "PBE", "program": "dft", "in_general": "The crystal is relaxed with density functional theory in a plane-wave PAW code, using PBE, a GGA functional, with spin. DFT starts from a learned potential's guess (PET-MAD or PET-OMat) where that lies near the starting structure, and from the starting structure too where the guess goes far. A few collinear magnetic orders are tried wherever a moment survives, and the relaxation keeps the starting symmetry unless such an order lowers it. All this is at 0 K, for perfectly ordered crystals, without zero-point energy, spin–orbit coupling, a Hubbard U or long-range dispersion forces.", "caveats": ["Spin–orbit coupling, which is left out, may narrow this gap. In our tests on 186 insulators with lead, pooled over methods from PBE and r²SCAN to hybrids and G₀W₀, it took 0.3 eV off the gap in the median, and up to 1.4."]}, "values": {"volume_Å3_per_atom": 23.1, "density_g_per_cm3": 8.02, "formation_energy_eV_per_atom": -1.094, "band_gap_eV": 1.82, "least_direct_gap_eV": 1.9, "magnetic_order": "none"}, "structure": {"origin_choice": 2, "cell": {"a": 4.056, "c": 5.616}, "sites": [["Pb", "2c", 0.25, 0.25, 0.2119], ["O", "2a", 0.75, 0.25, 0]], "relaxed_in": "PBE", "starting_structure": "a measured one from the Crystallography Open Database", "before_relaxation": {"space_group": "P4/nmm", "origin_choice": 2, "cell": {"a": 3.974, "c": 5.022}, "sites": [["Pb", "2c", 0.25, 0.25, 0.2356], ["O", "2a", 0.75, 0.25, 0]]}}, "measured": ["Measured at 295 K: a = 3.974 Å and c = 5.022 Å (Boher et al., Journal of Solid State Chemistry, 1985; COD 9012701). The relaxed volume is 16.5% larger. In the measured cell, the relaxed fractional coordinates put every atom within 0.12 Å of its measured place."], "notes_on_the_results": {"notes": ["Relaxed PbO: space group P4/nmm, 4 atoms in the primitive cell, 23.10 Å³ per atom, 8.02 g/cm³", "Neighbours: Pb has 4 O at 2.35 Å [PbO₄, all to one side, with angles of 75 and 119°]. O has 4 Pb at 2.35 Å. The shortest Pb–Pb distance is 3.73 Å.", "The strongest bonds, judged by their lengths, form layers, and the shortest contact between those is Pb–Pb at 4.32 Å.", "Formation energy: −1.094 eV per atom, from fcc Pb (space group Fm-3m) and O₂ molecules.", "Magnetism: no moments survive from a start with parallel spins.", "Band gap (PBE): 1.82 eV, indirect, from Γ to M. The least direct gap is 1.90 eV, at Γ. Spin–orbit coupling, which is left out, may narrow this gap. In our tests on 186 insulators with lead, pooled over methods from PBE and r²SCAN to hybrids and G₀W₀, it took 0.3 eV off the gap in the median, and up to 1.4."]}, "run_times": {"this_calculation": ["PBE single point (4 atoms, 96 k-points, spin-polarised): 2 s on 4 vCPUs (AMD EPYC).", "PBE relaxation, 2 runs (4 atoms): 6 s (392 k-points, 2 steps) and 16 s (96 k-points, 13 steps) on 4 vCPUs (Intel Xeon).", "PBE single point with band energies, 2 runs (4 atoms, 96 k-points): 1 s (bands at 12 k-points) and 4 s (bands at 77 k-points) on 4 vCPUs.", "Together these used 1.9 vCPU-minutes."]}}